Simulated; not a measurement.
{"material": "amorphous Hf₄₆Al₃₄La₂₀ oxide", "family": "amorphous high-κ oxides", "design": {"base": "Hf", "second": "La", "second_percent": 20, "third": "Al", "third_percent": 34, "fourth": null, "fourth_percent": 0, "nitrogen": 0}, "nominal_atomic_percent": {"Al": 12.45, "Hf": 16.85, "La": 7.33, "O": 63.37}, "method": "One cell of this glass, which learned potentials quenched from the melt and DFT then relaxed. One cell's values scatter about the glass's. Springs kept the hot anions from pairing. So fast a quench leaves more disorder than a real glass has, and the composition may really crystallise or unmix. VASP then calculated the cells in r²SCAN+rVV10 at one k-point, without spin. A cell counts as relaxed if no force is over 0.15 eV/Å. A learned potential proposes how the ions follow a strain or a field, and directions in which it slides are pinned. That can leave one cell's modulus a fifth too high. The moduli are Voigt's averages, an upper bound. Neighbours are counted within 1.32 times the cation's usual distance to its three nearest anions, and their means are over the cations. The mean bond length averages each kind of bond's median. The formation energy is from the elements' crystals and molecules, whose runs had their own cutoff and k-meshes, with no correction. The electrons' responses are plain r²SCAN's. The spectrum is of independent electrons on a finer mesh, with the empty bands raised by HSE06's shift. Tauc's line is fitted where α is 30,000 to 200,000 per cm, and no gap is given where it ends well below the cells' lowest transitions. The index is at 633 nm, from ε∞ in a finite field, with that spectrum's dispersion.", "check_against_measurements": {"summary": "Against measurements on dense films and bulk glasses of oxides and oxynitrides, this method's mean error, and its root-mean-square error in a change, were: density 1% low and 5% (45 cases); Young's modulus 18% low and 21% (29 cases); index 1% high and 3% (34 cases); dielectric constant κ 3% low and 37% (76 cases); Tauc gap 13% low and 23% (31 cases, and 1 with no value). Over amorphous materials of all sorts, they were 1% high and 2% for 50 bond lengths, and 1% high and 13% for 53 coordination numbers. No formation energy or thermal conductivity was compared.", "properties": {"density": {"bar": "met", "least_change_taken_as_resolved": "12%"}, "Young's modulus": {"bar": "missed, with an error in a change of 21% (23% among films), against a bar of 11% and 64% for predicting no change", "least_change_taken_as_resolved": "26%"}, "refractive index": {"bar": "missed, with an error in a change of 4.1% among films, against a bar of 3.5% and 19% for predicting no change", "least_change_taken_as_resolved": "7%"}, "dielectric constant κ": {"bar": "missed, with an error in a change of 37% (45% among films), against a bar of 15% and 90% for predicting no change", "least_change_taken_as_resolved": "57%"}, "Tauc gap": {"bar": "missed, with an error in a change of 23%, against a bar of 9% and 39% for predicting no change", "least_change_taken_as_resolved": "26%"}, "mean bond length": {"bar": "missed, with an error in a change of 2.7% among films, against a bar of 2% and 22% for predicting no change", "least_change_taken_as_resolved": "4%"}, "mean coordination number": {"bar": "missed, with an error in a change of 13% (15% among films), against a bar of 10% and 69% for predicting no change", "least_change_taken_as_resolved": "17%"}}}, "atoms_in_the_cell": {"Al": 13, "Hf": 17, "La": 7, "O": 64}, "density_g_per_cm3": 6.701, "youngs_modulus_gpa": 110.646, "mean_coordination": 5.649, "mean_bond_length_angstrom": 2.108, "formation_energy_ev_per_atom": -3.562, "bulk_modulus_gpa": 108.92, "shear_modulus_gpa": 41.574, "failures": [], "structure_from_the_learned_potential": {"cubic_cell_side_angstrom": 10.998, "positions_angstrom": {"Al": [[4.763, 3.579, 8.479], [8.093, 8.367, 0.893], [4.999, 8.577, 10.627], [1.724, 3.984, 9.443], [3.288, 5.359, 6.174], [9.856, 1.516, 2.201], [7.381, 9.007, 9.038], [6.635, 1.709, 2.997], [8.628, 5.503, 1.539], [3.763, 4.611, 3.629], [5.451, 7.189, 5.478], [0.414, 8.951, 1.249], [3.33, 10.282, 1.037]], "Hf": [[9.924, 1.218, 5.741], [5.737, 0.999, 10.699], [3.984, 3.09, 1.011], [2.821, 7.59, 2.906], [8.854, 7.198, 6.883], [7.002, 10.076, 5.181], [4.14, 9.875, 7.723], [5.364, 5.868, 0.924], [0.951, 8.19, 6.311], [9.236, 7.666, 3.611], [5.727, 9.086, 2.481], [5.696, 6.558, 8.31], [1.246, 1.264, 0.49], [1.445, 1.646, 7.817], [1.071, 10.283, 3.885], [1.29, 2.59, 3.855], [6.903, 1.029, 7.812]], "La": [[0.037, 4.609, 6.16], [9.869, 10.781, 9.532], [8.527, 4.084, 9.493], [1.622, 7.678, 9.626], [0.897, 4.926, 1.402], [7.3, 3.899, 5.926], [4.207, 1.574, 5.333]], "O": [[7.829, 8.929, 2.588], [0.898, 2.23, 5.868], [5.516, 10.656, 6.388], [2.383, 0.74, 4.059], [0.443, 4.328, 3.898], [3.326, 1.002, 0.635], [0.386, 3.375, 8.449], [8.27, 1.89, 2.577], [7.487, 1.189, 9.843], [7.901, 10.16, 7.87], [7.203, 5.225, 0.543], [0.01, 9.004, 10.585], [5.048, 4.466, 2.396], [7.678, 7.344, 8.587], [0.381, 2.467, 1.996], [4.765, 6.847, 10.095], [10.645, 0.895, 3.767], [1.154, 0.72, 9.615], [7.951, 0.72, 5.784], [5.135, 0.317, 8.898], [4.297, 5.18, 7.584], [1.22, 5.536, 10.012], [8.481, 5.86, 3.28], [6.026, 2.619, 4.37], [5.31, 10.161, 0.668], [5.64, 8.893, 9.029], [2.506, 5.7, 3.036], [8.18, 9.394, 10.52], [8.13, 2.582, 7.772], [6.37, 7.911, 0.717], [10.227, 0.674, 0.692], [9.312, 7.193, 1.301], [9.088, 5.289, 7.299], [5.0, 2.798, 10.139], [1.988, 8.505, 4.492], [2.916, 3.127, 2.75], [6.241, 10.958, 3.519], [6.386, 4.686, 8.732], [2.309, 8.899, 7.671], [5.75, 8.537, 4.441], [10.344, 7.018, 5.276], [1.832, 6.278, 6.503], [9.38, 3.06, 5.405], [5.509, 2.51, 7.198], [2.93, 3.152, 8.405], [3.703, 9.536, 2.593], [9.734, 4.469, 0.675], [3.738, 4.9, 0.279], [8.326, 8.55, 5.287], [6.813, 6.387, 6.262], [0.173, 10.019, 5.608], [3.3, 9.131, 10.648], [10.68, 8.985, 2.855], [10.527, 7.968, 7.756], [1.541, 7.574, 1.374], [1.928, 3.126, 0.019], [5.648, 1.904, 1.549], [10.566, 0.811, 7.562], [4.345, 5.996, 4.847], [4.713, 7.238, 2.308], [4.74, 7.901, 6.932], [3.097, 3.846, 5.191], [2.992, 0.465, 7.128], [1.504, 10.394, 1.56]]}}, "structure_relaxed_by_dft": {"cubic_cell_side_angstrom": 11.007, "positions_angstrom": {"Al": [[4.775, 3.587, 8.485], [8.099, 8.356, 0.902], [4.996, 8.589, 10.63], [1.741, 3.99, 9.45], [3.289, 5.358, 6.172], [9.875, 1.528, 2.201], [7.379, 9.009, 9.052], [6.639, 1.71, 2.992], [8.625, 5.486, 1.571], [3.775, 4.604, 3.62], [5.455, 7.197, 5.475], [0.416, 8.964, 1.267], [3.333, 10.294, 1.046]], "Hf": [[9.942, 1.216, 5.735], [5.752, 0.988, 10.698], [4.002, 3.09, 0.998], [2.832, 7.592, 2.916], [8.859, 7.227, 6.89], [7.002, 10.087, 5.17], [4.146, 9.882, 7.733], [5.364, 5.882, 0.907], [0.946, 8.201, 6.31], [9.234, 7.673, 3.617], [5.728, 9.093, 2.476], [5.695, 6.574, 8.311], [1.254, 1.268, 0.485], [1.433, 1.645, 7.823], [1.082, 10.292, 3.882], [1.311, 2.591, 3.857], [6.918, 1.022, 7.815]], "La": [[0.032, 4.615, 6.159], [9.865, 10.788, 9.541], [8.543, 4.12, 9.502], [1.603, 7.698, 9.635], [0.91, 4.923, 1.412], [7.303, 3.912, 5.941], [4.222, 1.57, 5.361]], "O": [[7.828, 8.933, 2.596], [0.891, 2.237, 5.875], [5.522, 10.654, 6.397], [2.386, 0.752, 4.073], [0.451, 4.329, 3.899], [3.328, 1.004, 0.648], [0.395, 3.374, 8.463], [8.283, 1.883, 2.586], [7.507, 1.156, 9.844], [7.907, 10.15, 7.875], [7.216, 5.251, 0.542], [0.0, 9.017, 10.615], [5.047, 4.481, 2.371], [7.677, 7.346, 8.596], [0.402, 2.464, 2.003], [4.753, 6.867, 10.099], [10.655, 0.891, 3.762], [1.156, 0.719, 9.62], [7.962, 0.714, 5.807], [5.146, 0.307, 8.903], [4.306, 5.186, 7.577], [1.229, 5.543, 10.019], [8.465, 5.86, 3.313], [6.027, 2.627, 4.362], [5.307, 10.17, 0.672], [5.64, 8.9, 9.03], [2.521, 5.7, 3.03], [8.184, 9.383, 10.536], [8.133, 2.593, 7.803], [6.372, 7.921, 0.711], [10.244, 0.695, 0.686], [9.311, 7.179, 1.34], [9.097, 5.31, 7.299], [5.003, 2.773, 10.127], [1.989, 8.515, 4.497], [2.921, 3.14, 2.736], [6.246, 10.975, 3.514], [6.375, 4.696, 8.747], [2.313, 8.89, 7.668], [5.746, 8.551, 4.441], [10.348, 7.034, 5.286], [1.83, 6.278, 6.495], [9.377, 3.061, 5.425], [5.524, 2.51, 7.208], [2.939, 3.163, 8.401], [3.7, 9.544, 2.603], [9.74, 4.456, 0.709], [3.763, 4.887, 0.227], [8.318, 8.553, 5.29], [6.815, 6.398, 6.269], [0.18, 10.036, 5.611], [3.298, 9.148, 10.658], [10.675, 9.0, 2.866], [10.534, 7.99, 7.77], [1.539, 7.586, 1.4], [1.933, 3.128, 0.012], [5.671, 1.906, 1.534], [10.568, 0.809, 7.563], [4.346, 5.998, 4.845], [4.718, 7.246, 2.299], [4.743, 7.91, 6.93], [3.1, 3.841, 5.187], [2.995, 0.468, 7.146], [1.503, 10.407, 1.574]]}}, "run_times": ["melt and quench on the learned potential PET-MAD-S 1.6 (with VASP's single points, to correct its pressure), 6 runs (101 atoms): 6,177 to 13,662 s each on 4 vCPUs (AMD EPYC, Intel Xeon).", "r²SCAN+rVV10 relaxation in VASP, 6 runs (101 atoms): 425 to 1,100 s each on 16 vCPUs (AMD EPYC, Intel Xeon).", "r²SCAN response to a field in VASP, 4 runs (101 atoms): 1,762 to 2,155 s each on 16 vCPUs (AMD EPYC, Intel Xeon).", "r²SCAN+rVV10 force constants in VASP, 4 runs (101 atoms): 920 to 1,215 s each on 16 vCPUs (AMD EPYC, Intel Xeon).", "r²SCAN+rVV10 elastic constants in VASP, 6 runs (101 atoms): 946 to 4,918 s each on 16 vCPUs (AMD EPYC, Intel Xeon).", "HSE06 levels in VASP, 4 runs (101 atoms): 208 to 373 s each on 16 vCPUs (AMD EPYC).", "r²SCAN optical spectrum in VASP, 4 runs (101 atoms): 671 to 1,055 s each on 16 vCPUs (AMD EPYC, Intel Xeon)."]}